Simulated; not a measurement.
{"formula": "Sb4(P2Se6)3", "space_group": "P2_1/c", "property": "Mössbauer parameters", "of": {"nucleus": "121Sb"}, "method": {"name": "r²SCAN+rVV10", "program": "dft", "known_error": "In our tests its isomer shifts missed 16 measured ones by 0.5 mm/s on average, and its quadrupole couplings missed 83 measured ones of various elements, three of them Sb's, by 10% in the median."}, "notes": ["The parameters are for atoms at rest. Velocities are for the γ ray of 37.13 keV. The coupling is eQVzz, for the ground level's tabulated quadrupole moment Q of −543 mb (Stone, IAEA, INDC(NDS)-0833, 2021). A site's number counts its element's sites in the structure's order.", "The isomer shift is against InSb, from the density at the nucleus by a straight line that is fitted to the measured shifts of 16 sites. In our tests that line put InSb itself at +0.47 mm/s, and not at zero. How well it ranks similar crystals hasn't been tested.", "Spin–orbit coupling is left out, which can move the gradients at and beside Sb. In our tests it moved some heavy elements' by next to nothing, and Bi's in Bi₂Se₃ by over half.", "The remaining notes are on the crystal's structure and ground state.", "The gap in r²SCAN+rVV10 is typically 20 to 30% too narrow, by our tests."], "structure": {"cell": {"a": 9.553, "b": 7.49, "c": 22.884, "beta": 113.64}, "sites": [["Sb", "4e", 0.0531, 0.0906, 0.343], ["Sb", "4e", 0.3896, 0.2129, 0.6422], ["P", "4e", 0.0752, 0.0704, 0.1439], ["P", "4e", 0.2472, 0.6491, 0.6856], ["P", "4e", 0.4229, 0.5477, 0.9513], ["Se", "4e", 0.1255, 0.1526, 0.0608], ["Se", "4e", 0.1483, 0.0537, 0.8811], ["Se", "4e", 0.1491, 0.2258, 0.7176], ["Se", "4e", 0.1578, 0.6498, 0.1077], ["Se", "4e", 0.1985, 0.5766, 0.9575], ["Se", "4e", 0.2242, 0.7487, 0.2698], ["Se", "4e", 0.4327, 0.1423, 0.3829], ["Se", "4e", 0.4739, 0.5356, 0.7025], ["Se", "4e", 0.4823, 0.1834, 0.053]], "relaxed_in": "r²SCAN+rVV10", "starting_structure": "a calculated one from the Materials Project"}, "values": {"sites": {"Sb1": {"isomer_shift_mm_per_s": -6.8, "quadrupole_coupling_mm_per_s": 3.93, "Vzz_1e21_V_per_m2": -8.97, "asymmetry": 0.67, "Vzz_axis": "at 31° to its shortest bond (to Se)"}, "Sb2": {"isomer_shift_mm_per_s": -6.26, "quadrupole_coupling_mm_per_s": 6.79, "Vzz_1e21_V_per_m2": -15.5, "asymmetry": 0.49, "Vzz_axis": "at 46° to its shortest bond (to Se)"}}, "mean_isomer_shift_mm_per_s": -6.53}, "ground_state": {"method": "r²SCAN+rVV10", "program": "dft", "energy_above_hull_meV_per_atom": 0, "magnetic_order": "none"}, "notes_on_the_results": {"notes": ["By Löwdin's projections, Sb1's valence shell holds 1.92 s and 2.41 p electrons, of which the p orbital along the axis of Vzz holds 0.84 electrons, and the two across it 0.78 each on average; Sb2's valence shell holds 1.90 s and 2.44 p electrons, of which the p orbital along the axis of Vzz holds 0.89 electrons, and the two across it 0.77 each on average. These counts move charge from anions to cations, so they compare only between sites with like neighbours, and to about 0.03 electron. In our tests an imbalance of under 0.2 electron followed the gradient poorly. In a few test crystals an s electron was worth about −19 mm/s of shift, and a p electron +1."]}, "run_times": {"this_property": ["r²SCAN+rVV10 single point with electric field gradients (56 atoms, 32 k-points): 82 s on 16 vCPUs (AMD EPYC).", "r²SCAN+rVV10 single point (56 atoms, 32 k-points): 2.6 min on 16 vCPUs (AMD EPYC).", "Together these used 63 vCPU-minutes."]}}